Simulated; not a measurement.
{"material": "amorphous SiO₂/largely crystalline HfO₂ with an oxide layer of Ti", "family": "dipole layers between amorphous silica and largely crystalline hafnia", "design": {"dopant": "Ti", "codopant": null, "share": 50}, "added_cations_1e14_per_cm2": {"Ti": 7.26}, "method": "Learned potentials made this structure. NEP89 quenched the two films, and PET-MAD relaxed them, and then, with every mass set to 25 u, melted the middle of the stack at 5000 K, held it at 3200 K for 4.5 ps, cooled it to 1400 K in 9 ps and then to 100 K, and relaxed it. r²SCAN at 500 eV (PAW, Γ point, dipole correction) then relaxed it for up to 12 steps, towards 0.12 eV/Å. Atoms tagged 0 stayed where the potentials put them, and those tagged 2 moved as one body. The undoped stacks' and crystalline oxides' values were calculated beforehand in the DFT code, with the same PAW files. A threshold shift is the vacuum step of a blank, which is the same stack with a layer of HfO₂, less this stack's.", "check_against_measurements": "This method missed its check: for six elements, differences between mean shifts were 0.32 V off, where 0.25 was allowed and predicting no change gives 0.44. That supports a large change's direction, and not its size. The other quantities are unchecked. Measured with Ti alone, in other stacks: about +0.25 V for 1 nm of its oxide (Maeng et al., Applied Physics Letters 96, 082905, 2010).", "limits": "There is no silicon channel, gate metal or fixed charge, and the layer was put at the interface by hand. The potentials have no explicit long-range electrostatics. PET-MAD's energies favour large dipoles more than r²SCAN's do, so it probably exaggerates differences between layers. The slab's free faces can set its gap. The melt's height is fixed by an assumed volume for each oxide, which the added thickness mostly repeats.", "note": "This is one small glass. Its step scatters from glass to glass by 0.6 to 1.2 V, depending on the layer, so only the mean of many is a prediction. A state's shares are as the DFT code divides it among the atoms, and another division would give other shares.", "zero_of_the_shifts": "The blank only adds HfO₂ to HfO₂, which should shift nothing, yet its vacuum step lies 0.26 ± 0.05 V from that of the stack with no layer, for an unknown cause. So the zero of these shifts is unsure by about that much, and those from the blank were mostly more negative than the measured ones. This layer's mean shift is negative from the blank and positive from the stack with no layer, so the calculation doesn't show which way it moves a threshold.", "threshold_shift_of_all_cells_V": {"mean": -0.029, "standard_error": 0.062, "cells": 127, "mean_from_the_stack_with_no_layer": 0.234}, "r2SCAN": {"vacuum_step_hafnia_less_silica_eV": -2.303, "slab_gap_eV": 2.656, "highest_filled_state_shares": {"Si": 0.03, "O": 0.92, "Hf": 0.0, "Ti": 0.04}, "lowest_empty_state_shares": {"Si": 0.0, "O": 0.16, "Hf": 0.02, "Ti": 0.82}, "threshold_shift_V": -0.002, "largest_force_left_eV_per_angstrom": 0.091, "dopants": {"Ti": {"effective_coordination_number": 4.25, "oxygen_bond_angstrom": 1.881, "share_of_its_oxygens_on_Si": 0.48, "share_of_its_oxygens_on_Hf": 0.48}}, "Si_O_Si_bridges": 37, "oxygens_on_one_Si": 22, "O_O_bonds": 0}, "structure_from_the_learned_potentials": {"cell_angstrom": [10.5, 10.5, 29.0], "elements": "Si O Si Si Si O O Si O O Si O O O O O Si O Si O O O O Si O Si Si O O O O Si O O O Si Si Si O O O Si Si Si Si O Si O O O O O O Si O O Si O O O O O O O O O Si O O Si O O Hf Hf O O O O Hf O Hf O O O O O O O Hf O O O O Hf Hf O O O Hf Hf O O Hf Hf O O O Hf O O O O O O O Hf Hf O Hf O O O O O O O O Hf O Hf O Hf Hf O O Hf O Hf O Hf O Hf Hf O O O O O Ti Ti Ti O Ti O O O O Ti Ti O O O O O O Ti Ti O", "tags": "000101000001100001110101011000110100001110110110101011000011010011101011212221211122111211212222122122212211221122212211112211121211211221221111111111111111111111111111", "positions_angstrom": [[4.517, 4.554, 6.247], [3.075, 4.313, 6.94], [4.161, 9.939, 6.264], [4.478, 8.58, 13.059], [8.043, 7.101, 6.33], [4.213, 0.668, 10.306], [4.951, 3.144, 5.59], [3.866, 0.668, 8.745], [1.1, 3.578, 8.607], [8.564, 9.489, 8.695], [5.426, 1.963, 6.607], [10.071, 10.208, 10.76], [5.546, 10.24, 16.856], [9.339, 2.092, 8.335], [1.422, 2.11, 6.5], [8.844, 5.83, 5.733], [1.598, 0.598, 7.08], [4.492, 10.174, 12.709], [0.438, 1.367, 16.868], [5.426, 8.216, 14.351], [9.036, 8.365, 6.392], [4.392, 5.022, 11.542], [6.899, 2.22, 7.173], [6.374, 4.651, 15.365], [2.257, 0.732, 8.559], [4.353, 6.459, 10.784], [9.432, 8.928, 10.003], [7.51, 6.721, 7.827], [4.508, 1.939, 7.961], [8.569, 0.456, 6.438], [0.163, 7.765, 9.91], [8.562, 7.427, 12.193], [5.689, 4.797, 7.354], [1.652, 4.026, 13.797], [2.621, 10.382, 6.044], [6.006, 6.187, 8.126], [9.541, 4.578, 6.448], [8.461, 1.982, 6.954], [2.838, 6.856, 10.244], [5.517, 6.27, 9.653], [8.238, 8.156, 10.799], [9.264, 9.726, 7.228], [2.203, 5.529, 16.538], [1.447, 7.42, 10.93], [1.624, 3.633, 7.054], [7.084, 4.335, 11.347], [6.876, 7.529, 14.577], [5.227, 0.574, 5.792], [4.807, 7.687, 11.756], [0.638, 4.596, 6.189], [9.501, 8.426, 13.042], [5.017, 7.252, 7.405], [7.833, 8.57, 15.36], [3.799, 0.9, 11.867], [9.304, 4.631, 8.082], [4.519, 5.859, 5.256], [5.155, 7.275, 5.779], [0.322, 10.137, 7.273], [7.109, 6.125, 15.412], [4.294, 2.369, 12.362], [6.736, 7.377, 5.395], [3.019, 8.187, 13.606], [4.384, 8.617, 5.357], [4.37, 9.854, 7.903], [1.133, 6.319, 12.128], [9.622, 3.676, 10.504], [8.651, 4.376, 11.613], [8.979, 3.137, 5.932], [9.173, 5.92, 11.868], [10.008, 3.449, 8.967], [2.171, 0.956, 12.081], [7.252, 7.137, 13.055], [3.802, 2.841, 22.224], [1.942, 6.98, 19.537], [9.045, 1.43, 21.739], [3.804, 1.469, 23.698], [2.054, 3.959, 21.922], [3.944, 2.619, 20.094], [0.303, 2.844, 22.219], [5.247, 2.308, 17.837], [5.648, 1.324, 19.569], [0.25, 8.115, 20.072], [5.55, 1.43, 21.738], [3.799, 6.729, 23.669], [0.68, 4.943, 16.671], [2.216, 8.654, 18.346], [3.776, 0.256, 19.018], [2.057, 9.216, 21.91], [5.522, 6.884, 19.605], [5.551, 4.549, 13.96], [7.302, 4.29, 23.743], [0.45, 5.426, 19.952], [3.798, 4.287, 23.744], [0.305, 8.099, 22.19], [5.55, 5.437, 23.308], [9.05, 3.956, 21.927], [9.248, 10.103, 19.023], [3.808, 9.525, 23.728], [9.055, 0.174, 23.316], [9.346, 9.78, 14.585], [5.55, 3.957, 21.932], [0.304, 4.289, 23.737], [7.305, 8.096, 22.194], [0.265, 4.099, 18.498], [0.301, 6.729, 23.662], [5.548, 6.684, 21.716], [2.154, 3.187, 18.377], [9.256, 6.734, 19.489], [5.559, 9.214, 21.913], [2.054, 6.689, 21.712], [9.576, 0.839, 13.261], [2.824, 5.756, 18.066], [7.299, 1.471, 23.7], [0.306, 9.527, 23.728], [0.304, 1.47, 23.689], [8.914, 1.484, 19.378], [3.806, 8.097, 22.192], [7.299, 6.729, 23.671], [4.213, 3.991, 18.047], [3.773, 7.695, 20.13], [7.478, 1.043, 17.827], [7.298, 2.465, 20.089], [9.046, 6.685, 21.713], [7.309, 9.526, 23.734], [5.212, 5.03, 19.349], [2.291, 6.787, 15.626], [0.22, 2.49, 20.018], [2.054, 5.437, 23.301], [6.489, 10.042, 19.665], [7.299, 2.843, 22.225], [4.337, 2.032, 15.211], [7.187, 9.445, 17.964], [9.052, 5.437, 23.303], [0.929, 9.798, 14.074], [7.395, 7.488, 19.988], [5.557, 0.175, 23.317], [2.058, 1.433, 21.737], [6.167, 1.536, 16.122], [9.054, 9.214, 21.911], [2.057, 0.175, 23.314], [10.056, 0.1, 16.389], [2.26, 1.588, 19.589], [0.188, 9.105, 17.9], [5.381, 8.106, 17.978], [3.078, 4.216, 16.102], [1.206, 0.586, 18.108], [9.051, 5.27, 18.08], [1.403, 1.983, 15.749], [3.931, 9.385, 17.69], [0.322, 5.145, 13.295], [0.748, 10.308, 12.195], [7.699, 0.735, 14.99], [9.81, 6.539, 16.459], [6.934, 2.275, 12.769], [10.007, 5.972, 14.717], [3.016, 9.555, 16.119], [5.481, 4.673, 16.684], [5.524, 3.788, 12.308], [1.998, 8.555, 14.998], [9.294, 3.761, 13.025], [0.074, 8.253, 15.917], [9.885, 2.396, 17.62], [1.698, 8.894, 11.569], [0.427, 7.002, 17.976], [7.302, 3.278, 15.392], [2.767, 2.862, 14.86], [8.271, 2.143, 13.792], [8.754, 7.954, 17.782]]}, "structure_after_r2SCAN": {"cell_angstrom": [10.5, 10.5, 29.0], "elements": "Si O Si Si Si O O Si O O Si O O O O O Si O Si O O O O Si O Si Si O O O O Si O O O Si Si Si O O O Si Si Si Si O Si O O O O O O Si O O Si O O O O O O O O O Si O O Si O O Hf Hf O O O O Hf O Hf O O O O O O O Hf O O O O Hf Hf O O O Hf Hf O O Hf Hf O O O Hf O O O O O O O Hf Hf O Hf O O O O O O O O Hf O Hf O Hf Hf O O Hf O Hf O Hf O Hf Hf O O O O O Ti Ti Ti O Ti O O O O Ti Ti O O O O O O Ti Ti O", "tags": "000101000001100001110101011000110100001110110110101011000011010011101011212221211122111211212222122122212211221122212211112211121211211221221111111111111111111111111111", "positions_angstrom": [[4.517, 4.554, 6.247], [3.075, 4.313, 6.94], [4.161, 9.939, 6.264], [4.488, 8.51, 13.042], [8.043, 7.101, 6.33], [4.215, 0.62, 10.307], [4.951, 3.144, 5.59], [3.866, 0.668, 8.745], [1.1, 3.578, 8.607], [8.564, 9.489, 8.695], [5.426, 1.963, 6.607], [10.078, 10.143, 10.77], [5.557, 10.133, 16.814], [9.339, 2.092, 8.335], [1.422, 2.11, 6.5], [8.844, 5.83, 5.733], [1.598, 0.598, 7.08], [4.509, 10.107, 12.711], [0.44, 1.227, 16.834], [5.426, 8.12, 14.334], [9.036, 8.365, 6.392], [4.378, 4.968, 11.519], [6.899, 2.22, 7.173], [6.371, 4.56, 15.316], [2.257, 0.732, 8.559], [4.352, 6.41, 10.766], [9.435, 8.884, 9.98], [7.51, 6.721, 7.827], [4.508, 1.939, 7.961], [8.569, 0.456, 6.438], [0.171, 7.722, 9.878], [8.575, 7.361, 12.163], [5.689, 4.797, 7.354], [1.642, 3.913, 13.753], [2.621, 10.382, 6.044], [6.006, 6.187, 8.126], [9.541, 4.578, 6.448], [8.461, 1.982, 6.954], [2.84, 6.801, 10.219], [5.519, 6.238, 9.65], [8.253, 8.093, 10.773], [9.264, 9.726, 7.228], [2.208, 5.393, 16.46], [1.451, 7.369, 10.894], [1.624, 3.633, 7.054], [7.08, 4.289, 11.326], [6.88, 7.439, 14.549], [5.227, 0.574, 5.792], [4.819, 7.632, 11.736], [0.638, 4.596, 6.189], [9.515, 8.348, 13.021], [5.017, 7.252, 7.405], [7.824, 8.485, 15.342], [3.817, 0.832, 11.866], [9.304, 4.631, 8.082], [4.519, 5.859, 5.256], [5.155, 7.275, 5.779], [0.322, 10.137, 7.273], [7.117, 6.029, 15.371], [4.32, 2.296, 12.357], [6.736, 7.377, 5.395], [3.026, 8.097, 13.566], [4.384, 8.617, 5.357], [4.37, 9.854, 7.903], [1.14, 6.262, 12.094], [9.636, 3.649, 10.51], [8.641, 4.32, 11.605], [8.979, 3.137, 5.932], [9.186, 5.858, 11.845], [10.008, 3.449, 8.967], [2.196, 0.894, 12.118], [7.27, 7.069, 13.03], [3.845, 2.687, 22.168], [1.986, 6.846, 19.466], [9.088, 1.276, 21.682], [3.847, 1.315, 23.642], [2.098, 3.805, 21.866], [3.975, 2.482, 20.043], [0.346, 2.691, 22.163], [5.256, 2.199, 17.773], [5.681, 1.205, 19.501], [0.283, 7.977, 20.011], [5.594, 1.277, 21.682], [3.843, 6.575, 23.613], [0.689, 4.807, 16.615], [2.244, 8.522, 18.29], [3.793, 0.141, 18.939], [2.1, 9.062, 21.854], [5.551, 6.762, 19.547], [5.554, 4.481, 13.915], [7.346, 4.136, 23.686], [0.498, 5.293, 19.895], [3.842, 4.133, 23.688], [0.349, 7.945, 22.134], [5.594, 5.283, 23.252], [9.094, 3.802, 21.871], [9.229, 9.96, 18.97], [3.852, 9.371, 23.672], [9.098, 0.021, 23.26], [9.338, 9.687, 14.56], [5.594, 3.803, 21.876], [0.348, 4.136, 23.681], [7.348, 7.942, 22.138], [0.293, 3.958, 18.452], [0.345, 6.575, 23.606], [5.591, 6.53, 21.66], [2.177, 3.039, 18.315], [9.287, 6.584, 19.437], [5.603, 9.06, 21.857], [2.098, 6.535, 21.656], [9.595, 0.76, 13.265], [2.826, 5.631, 17.986], [7.343, 1.317, 23.643], [0.35, 9.373, 23.672], [0.348, 1.316, 23.633], [8.936, 1.342, 19.326], [3.85, 7.943, 22.136], [7.343, 6.576, 23.614], [4.221, 3.873, 17.983], [3.812, 7.57, 20.077], [7.468, 0.93, 17.802], [7.335, 2.334, 20.041], [9.09, 6.532, 21.657], [7.352, 9.372, 23.677], [5.202, 4.919, 19.293], [2.283, 6.65, 15.544], [0.25, 2.361, 19.974], [2.097, 5.283, 23.245], [6.476, 9.905, 19.606], [7.343, 2.689, 22.169], [4.327, 1.923, 15.159], [7.222, 9.319, 17.914], [9.095, 5.283, 23.247], [0.932, 9.699, 14.063], [7.427, 7.357, 19.939], [5.601, 0.021, 23.261], [2.102, 1.279, 21.68], [6.158, 1.423, 16.069], [9.098, 9.06, 21.855], [2.101, 0.021, 23.258], [10.056, -0.038, 16.364], [2.294, 1.454, 19.532], [0.207, 8.962, 17.865], [5.418, 7.983, 17.92], [3.08, 4.08, 16.03], [1.198, 0.45, 18.083], [9.079, 5.118, 18.054], [1.399, 1.846, 15.716], [3.967, 9.263, 17.62], [0.342, 5.056, 13.228], [0.77, 10.236, 12.189], [7.707, 0.643, 14.964], [9.851, 6.404, 16.408], [6.955, 2.184, 12.723], [10.032, 5.869, 14.663], [3.031, 9.446, 16.063], [5.469, 4.58, 16.628], [5.513, 3.736, 12.258], [1.999, 8.44, 14.955], [9.268, 3.704, 13.019], [0.078, 8.129, 15.884], [9.891, 2.259, 17.581], [1.715, 8.826, 11.558], [0.46, 6.861, 17.921], [7.289, 3.185, 15.356], [2.748, 2.725, 14.798], [8.271, 2.054, 13.759], [8.784, 7.811, 17.746]]}, "run_times": ["melt and quench of 2 cells with the learned potential PET-MAD, 64 runs (168 atoms): 2,288 to 5,323 s each on 4 vCPUs (AMD EPYC, Intel Xeon).", "r²SCAN relaxation, 128 runs (168 atoms): 71 to 881 s each on 16 vCPUs (AMD EPYC, Intel Xeon).", "HSE06 single point, 4 runs (168 atoms): 429 to 846 s each on 16 vCPUs (AMD EPYC, Intel Xeon)."]}